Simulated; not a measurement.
{"film": "amorphous In–Ga–Zn oxide (In:Ga:Zn = 5:1:3)", "defect": "an oxygen vacancy", "method": "Plane-wave PAW DFT in VASP 6.6.1, with the potentials In_d, Ga_d_GW, Zn, O and H, at 450 eV, in a periodic amorphous cell of about 72 metal atoms, made self-consistent at the one k-point (¼, ¼, ¼). Each run begins with a rough one in PBEsol, which in a charged cell gives a BRMIX warning, as it starts from neutral atoms. Every run is a single point at a structure that r²SCAN relaxed in our DFT code, in a cell that a learned potential had quenched. A defect's structure is a minimum from a search about one site. It needn't be the lowest there, nor its charge the stable one. The cell has one defect for about 100 O, and a uniform background cancels any charge. Its O are matched to the perfect film's by the least movement, which also names any vacant site, and a distance from the defect is from the nearest of that site and its H. r²SCAN and LAK are meta-GGAs, and HSE06 is a screened hybrid. A shift is a core electron's binding energy, as XPS sees it, less its element's mean in the perfect cell. An initial-state shift has no hole, and is that of the depth of r²SCAN's 1s level, for the metals too. A shift with the hole comes from the cost in total energy of taking an electron from one atom's O 1s, In 3d, Ga 2p or Zn 2p shell and out of the cell, while the valence electrons relax, without spin, and the atoms and the other core electrons are held. That cost less the 1s level's depth is set against its mean over eight O, or two atoms of that metal, drawn at random from the perfect cell, and the difference is added to the initial-state shift. A defect's cell is aligned with the perfect one on the levels of the half of the atoms that lie furthest from the defect. The atoms described are any hydroxyl's O, the nearest metal to any H on metal and, where electrons are trapped, the nearby metal or pair of metals whose spheres gain most s electrons in r²SCAN. Beside an H, those must also match the metals that hold the electrons in our DFT code. If that leaves no O or no metal, the most changed one is added, which is that within 4 Å whose 1s level the defect moves most, up or down. In, Ga and Zn count as bonded to O within 2.65, 2.35 and 2.5 Å, and to H within 2.45, 2.2 and 2.25, and H to O within 1.3.", "film's_making": "The film is modelled by 6 cubic, periodic and stoichiometric cells of 168 atoms, with no surface and no hydrogen of their own. A learned potential cooled each from a melt, at 10 K/ps from 1,900 to 700 K, at no pressure. 2 more of this film's cells were dropped for beginning to crystallise. r²SCAN relaxed the cells to zero pressure, though a cube keeps a shear stress of about 1 GPa, and aged them: it put a vacancy (neutral, and +2) or a proton at each O, or a hydride beside each metal atom, relaxed, undid that and relaxed again, and kept any form that was over 0.04 eV lower with no O–O or metal–metal bond. A wider search can still find lower ones. A sputtered or ALD film isn't made so, and its structure may differ.", "known_errors": "An initial-state shift can have the wrong sign beside a defect: in our first 450 or so defects, r²SCAN's hole added 0.4 to 1.0 eV at a hydroxyl, and took 0.3 to 1.0 eV from a metal with trapped electrons, 0.2 ± 0.1 from a hydride's metal and 0.1 ± 0.2 from an O beside a vacancy. Beside a charged defect that was alone, with no free carriers, the shifts would be roughly 0.2 eV higher for each positive charge and lower for each negative one, which can be 100% of them, and that isn't added. The few drawn atoms leave the zero of the shifts with a hole unsure by about 0.04 eV, or 8% of a shift of 0.5 eV. In five defects' cells, a cutoff of 600 eV or four k-points moved r²SCAN's shifts by at most 0.01 eV, or 2% of their mean size. Between gases, such shifts were within about 5% of those of PySCF with all electrons, though each metal had only two or three gases. No larger cell was tried, and no second code has repeated a film.", "lab_check": "Against hydroxyls' measured O 1s shifts in eight crystalline hydroxides and oxyhydroxides, r²SCAN's were 14% (0.16 eV) off on average, mostly too small, which passes our bar of 25%. LAK's and HSE06's were 12% off. In amorphous InGaZnO₄, ZnGa₂O₄ and ZnAl₂O₄, seven separations of O 1s from a metal's line, less the same in that metal's own oxide, were 92% (0.23 eV) off in r²SCAN, which misses that bar, though the sources themselves scatter by 0.1 to 0.3 eV. The shifts of metal–metal bonds in GaSe and InSe had the right sign and were 33% too small, but are too few for a test. No shift at a vacancy or a hydride was checked.", "series": "XPS shifts: oxygen vacancies in amorphous In–Ga–Zn oxide (In:Ga:Zn = 5:1:3)", "cell": {"name": "cell 2, site 94", "atoms_with_no_defect": "In40 Ga8 Zn24 O96", "side_Å": 12.97, "film's_density_g/cm³": 6.31}, "charge": "0", "metals_about_the_vacant_site_in_the_perfect_film": "In3", "atoms_within_4_Å_of_the_defect_or_described_below,_by_their_numbers_in_this_cell,_xyz_in_Å": "the vacant site: 0.00 0.00 0.00; In 4: 0.84 -1.82 0.04; Zn 62: 0.50 -0.01 2.19; O 165: -1.93 1.11 -0.80; In 6: -0.07 1.31 -1.99; In 33: -2.40 -0.52 0.58; O 96: -1.43 -2.20 -0.40; In 9: -1.29 2.55 0.73; O 164: 0.34 2.98 -0.62; O 87: 0.64 -1.92 2.30; O 77: -2.10 1.11 1.95; O 160: -0.84 -0.44 -3.00; O 102: 0.75 -2.59 -2.12; O 113: 3.29 0.98 -0.55; O 136: 3.16 -1.85 0.52; O 81: 2.60 0.30 2.64; O 155: -2.41 -1.78 2.22; O 140: 1.79 1.60 -2.94; Zn 53: -1.92 -2.20 -2.50", "about_this_form": ["This form is a minimum in r²SCAN, but not in HSE06. Relaxing it in HSE06 in our DFT code led to another structure, with a move of 1.4 Å and a formation energy about 0.8 eV lower. All values here, HSE06's included, are at r²SCAN's structure.", "In r²SCAN this form's highest filled level lies over the conduction edge or within 0.3 eV of it, so in a larger cell the band may take its electrons.", "The perfect film here is a lower form of the cell, to which the search for this defect led, though the drawn atoms are the first form's."], "atoms": [{"line": "O 1s of atom 155", "is": "the most changed O within 4 Å", "neighbours_(and_how_many_O_each_metal_has)": "Zn at 1.88 Å (4 O), Zn at 1.91 Å (4 O), In at 2.07 Å (5 O)", "from_the_defect_Å": 3.73, "in_the_perfect_film": "Zn at 1.94 Å (4 O), Zn at 1.98 Å (4 O), Zn at 2.01 Å (4 O), In at 2.28 Å (6 O)", "moved_from_there_Å": 0.25, "initial-state_shift_in_r²SCAN_eV": -1.01, "of_which_the_change_from_the_perfect_film_eV": -0.74, "shift_with_the_hole_eV": {"r²SCAN": -1.0, "LAK": -1.03, "HSE06": -1.1}}, {"line": "In 3d of atom 4", "is": "a metal with a share of the trapped electrons", "neighbours": "O at 2.12, 2.27, 2.29, 2.34 and 2.36 Å; nearest metal Zn at 2.84 Å", "from_the_defect_Å": 2.01, "in_the_perfect_film": "O at 2.06, 2.12, 2.22, 2.24, 2.28 and 2.48 Å; nearest metal In at 3.06 Å", "moved_from_there_Å": 0.1, "s_electrons_gained_in_r²SCAN": 0.09, "initial-state_shift_in_r²SCAN_eV": 0.24, "of_which_the_change_from_the_perfect_film_eV": 0.42, "shift_with_the_hole_eV": {"r²SCAN": -0.69, "LAK": -0.67, "HSE06": -0.84}}], "other_atoms_within_4_Å": {"columns": "the atom (and its neighbours), its distance from the defect in Å, its initial-state shift in r²SCAN, and the change in that from the perfect film, in eV", "rows": ["Zn 62 (3 O, was 4 O) 2.25 0.69 0.63", "O 165 (In3Zn) 2.36 0.15 0.46", "In 6 (5 O, was 6 O) 2.38 0.26 0.34", "In 33 (5 O, was 6 O) 2.52 -0.25 -0.21", "O 96 (In2Zn2, was In3Zn2) 2.65 -0.09 0.22", "In 9 (5 O) 2.95 -0.05 0.04", "O 164 (In3) 3.06 0.23 0.25", "O 87 (In3Zn) 3.06 -0.24 -0.01", "O 77 (In2Zn2) 3.07 -0.10 -0.14", "O 160 (In2Zn2) 3.15 0.04 0.01", "O 102 (In3Zn) 3.43 0.05 0.08", "O 113 (In3) 3.47 -0.46 0.03", "O 136 (In4) 3.70 -0.01 -0.08", "O 81 (In3Zn, was In3) 3.72 0.07 0.33", "O 140 (In3) 3.80 0.00 0.10", "Zn 53 (5 O) 3.84 -0.02 -0.01"]}, "initial-state_shifts_in_r²SCAN_of_the_cell's_95_O": {"mean_change_from_the_perfect_film_of_the_12_within_4_Å_eV": 0.04, "greatest_eV": {"here": 0.99, "at_the_same_sites_in_the_perfect_film": 0.95}, "number_over_+0.8_eV": {"here": 2, "at_the_same_sites_in_the_perfect_film": 2}}, "mean_seconds_for_one_hole_on_16_vCPUs,_with_the_last_two_starting_from_r²SCAN's_orbitals": {"the start in PBEsol": 208, "r²SCAN": 422, "LAK": 500, "HSE06": 2702}, "run_times": ["r²SCAN ground state, with core levels and field gradients, in VASP, 2 runs (167 to 168 atoms): 507 to 741 s each on 16 vCPUs (Intel Xeon).", "single points with a core hole in r²SCAN, then LAK, then HSE06, in VASP, 2 runs (167 atoms): 3,737 to 3,934 s each on 16 vCPUs (Intel Xeon).", "LAK ground state, with core levels and field gradients, in VASP (167 atoms): 673 s on 16 vCPUs (Intel Xeon).", "HSE06 ground state, with core levels and field gradients, in VASP (167 atoms): 2,988 s on 16 vCPUs (Intel Xeon)."]}